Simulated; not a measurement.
{"formula": "LaPtGe2", "space_group": "Cmcm", "property": "optical response and colour of a metal", "method": {"name": "r²SCAN", "program": "dft", "known_error": "In our tests on 21 metals, its reflectance near 633 nm missed the measured one by 4 percentage points in the median, but by 19 to 28 in copper, TiN and AuAl₂, and in an earlier test by 38 in VN."}, "notes": ["The spectrum is that of independent particles, without local fields or spin–orbit coupling. The free electrons' damping isn't calculated, but taken as 0.1 eV. The transitions between bands are smeared by 0.1 eV, and their lifetimes, which would smooth peaks and dips, are left out.", "A reflectance is a flat surface's at normal incidence, and the colour is that of its mirror reflection in daylight. They and ε are means over polarisations. The film is free-standing and has that mean ε, and the sunlight is AM1.5G. The sphere is far smaller than the wavelength, and a value for a range is a mean over photon energy.", "r²SCAN misplaces the f levels of La, so the transitions from or to them are unreliable.", "The lowest plasmon is taken as the first energy at which ε₁ rises through zero with an ε₂ under 2, or under 5 if that zero is sharp. The strongest peak of energy loss can lie far higher. Over 8 eV ε₁ often grazes zero, so the plasmon can be many eV wide, and another zero could have counted. Its energy hasn't been tested against measurement."], "caution": "The crystal's structure or ground state is in some doubt; see the notes after the results.", "structure": {"cell": {"a": 4.43, "b": 17.27, "c": 4.432}, "sites": [["La", "4c", 0, 0.1086, 0.25], ["Pt", "4c", 0, 0.3203, 0.25], ["Ge", "4c", 0, 0.4635, 0.25], ["Ge", "4c", 0, 0.7499, 0.25]], "relaxed_in": "r²SCAN", "starting_structure": "a calculated one from the Open Quantum Materials Database"}, "values": {"unscreened_plasma_energy_of_free_electrons_eV": 4.39, "least_unscreened_plasma_energy_over_polarisations_eV": 2.99, "polarisation_of_plasmon_and_onset": "along a", "lowest_plasmon_eV": 13.32, "interband_onset_eV": null, "reflectance_percent": {"450 nm": 44, "550 nm": 47, "633 nm": 48, "650 nm": 48}, "permittivity_at_633_nm": {"ε1": 2.2, "ε2": 15}, "interband_ε2": {"0.5 eV": 44, "0.75 eV": 41, "1 eV": 27, "1.25 eV": 18, "1.5 eV": 15, "2 eV": 15, "3 eV": 13, "5 eV": 8.4}, "colour_CIELAB": {"L*": 74, "a*": -1, "b*": 3, "C*": 3}, "sunlight_absorbed_by_an_opaque_piece_percent": 45, "daylight_through_a_10_nm_film_percent": 29, "width_of_hyperbolic_range_eV": 0.0, "absorption_of_a_small_sphere_in_water_um2_per_um3": {"400 to 700 nm": 17, "700 to 1350 nm": 6.9}, "mean_interband_ε2_from_800_to_2500_nm": 28}, "ground_state": {"method": "r²SCAN", "program": "dft", "energy_above_hull_meV_per_atom": 0, "magnetic_order": "none"}, "notes_on_the_results": {"notes": ["The free electrons' plasma energy is 4.39 eV (5.1 along a, 3.0 along b and 4.8 along c). The plasmon is given for light polarised along a, where the crystal conducts best. That polarisation's ε₁ first rises through zero at 1.72 eV, but with an ε₂ of 12 that is too damped to count as a plasmon. The lowest zero that is sharp, or has little loss, is the plasmon at 13.32 eV.", "For light polarised along a, the ε₂ of the transitions between bands is already over 1 at 0.3 eV, the lowest energy that is looked at, so no onset is given. A clear window, in which it stays under 1 just above the plasmon, is looked for only where the plasmon lies under 5 eV.", "At 633 nm, by axis, ε is 2.0 + 12i along a, 7.0 + 19i along b and −2.4 + 15i along c. Depending on the polarisation, it reflects 42% along a, 49% along b and 52% along c, a contrast of 10 points.", "The absorption of a small sphere of it in water has no strong, clear peak between 0.5 and 5 eV, but rises to 53 μm² per μm³ by 5 eV. The sphere's plasmon needs ε₁ near −3.5 and a small ε₂.", "From 0.89 eV to 6.25 eV, ε₁ is negative for one polarisation and positive for another. But to count as hyperbolic it has to be larger in size than ε₂ in both, and no such range is 0.05 eV wide. Within that stretch it comes nearest at 1.48 eV, where ε is −3.2 + 13i along a, 10 + 18i along b and −14 + 17i along c.", "The remaining notes are on the crystal's structure and ground state.", "Learned potentials relaxed some other structures of this formula and put them higher, and DFT didn't calculate them, so one may still be lower."]}, "run_times": {"this_property": ["r²SCAN single point with independent-particle optics (8 atoms, 384 k-points, 83 empty bands): 31 min on 4 vCPUs (AMD EPYC)."]}}